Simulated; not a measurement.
{"formula": "PbGa2I6", "space_group": "R3", "property": "refractive index and optical absorption", "method": {"name": "r²SCAN with spin–orbit coupling, by independent particles, with the shift that would give HSE06's gap without the coupling, and without excitons, local fields or phonons", "program": "dft", "known_error": "In our tests it missed 15 measured gaps of compounds of Tl, Pb or Bi by 0.4 eV on average, mostly too low, and eight refractive indices were 4% too high."}, "notes": ["Each transition is smeared by 0.1 eV, which limits how well an onset is placed.", "Local fields would lower the index and the absorption most for light polarised perpendicular to its layers. In our tests on four layered semiconductors, that index less the one within the layers was 0.2 to 0.6 too high, so a large birefringence may be half the real one, and a small one many times too small or of the wrong sign.", "In our tests on five halides of Tl or Pb, HSE06's gap with the coupling was 0.4 to 1.0 eV narrower than the measured one.", "The remaining notes are on the crystal's structure and ground state.", "Without spin–orbit coupling, the gap in r²SCAN+rVV10 of a halide of Tl or Pb is typically about 10% too narrow.", "With spin–orbit coupling a gap in r²SCAN+rVV10 is usually too narrow, so it needn't be nearer the real one than the gap without."], "structure": {"cell": {"a": 7.385, "c": 23.118}, "sites": [["Pb", "3a", 0, 0, 0], ["Ga", "3a", 0, 0, 0.2811], ["Ga", "3a", 0, 0, 0.3844], ["I", "9b", 0.0009, 0.338, 0.0911], ["I", "9b", 0.0017, 0.6656, 0.9082]], "relaxed_in": "r²SCAN+rVV10", "starting_structure": "a calculated one from the Alexandria database"}, "values": {"refractive_index_at_long_wavelengths": 2.34, "electronic_permittivity": 5.46, "refractive_index_at_589_nm": 2.57, "refractive_index_at_589_nm_by_polarisation": {"across c": 2.57, "along c": 2.58}, "birefringence_at_long_wavelengths": 0.024, "birefringence_at_589_nm": 0.004, "abbe_number": null, "onset_of_direct_absorption_at_1_per_μm_eV": 2.5, "onset_above_band_gap_eV": 0.08, "onset_of_direct_absorption_at_10_per_μm_eV": 2.76, "direct_absorption_at_589_nm_per_μm": 0, "efficiency_of_an_ideal_solar_cell_0.5_μm_thick_by_direct_absorption_percent": 11.8}, "ground_state": {"method": "r²SCAN+rVV10", "program": "dft", "energy_above_hull_meV_per_atom": 0, "magnetic_order": "none"}, "notes_on_the_results": {"notes": ["Every transition is moved up by 0.39 eV, which without the coupling would make the least direct gap 2.88 eV, as in HSE06. The coupling narrows r²SCAN's least direct gap by 0.40 eV, to 2.09 eV, which the shift makes 2.48 eV. It narrows r²SCAN's band gap by 0.46 eV, and the same change turns the 2.88 eV in HSE06 into 2.42 eV.", "The polarisations' onsets lie close together: their spread, from where one reaches 1 per μm to where all do, is 0.01 eV.", "Up to 9 eV, the mean ε₂, smoothed by 0.1 eV, has peaks of 4.7 at 3.5 eV, 7.6 at 5.2 eV and 5.0 at 7.1 eV.", "The mean index rises by 0.3519 from 656 to 486 nm, for an Abbe number of 4.5, which doesn't count, since the crystal absorbs at or near those wavelengths.", "Sunlight (AM1.5G) offers 7.2 mA/cm² above the band gap of 2.42 eV, of which a film 500 nm thick on a mirror, with no reflection at its front, absorbs 6.1 by direct transitions. With only the radiative loss of a perfect absorber with that gap, a film's efficiency would be 11.8%.", "Without the coupling, by the same functional and shift, absorption would reach 1 per μm at 2.97 eV, which is 0.09 eV above its band gap of 2.88 eV; the spread between polarisations would be 0.24 eV; the index at 589 nm would be 2.45; the Abbe number would be 9.3; a film's efficiency would be 5.1%."]}, "run_times": {"this_property": ["r²SCAN single point, 2 runs (9 atoms): 18 s (25 k-points) and 31 s (100 k-points) on 4 vCPUs (Intel Xeon).", "r²SCAN single point with band energies, 3 runs (9 atoms, 25 k-points): from 34 s (bands at 30 k-points) to 47 s (bands at 51 k-points) on 4 vCPUs (Intel Xeon), summing to 2.1 min.", "HSE06 single point with band energies (9 atoms, 25 k-points, bands at 5 k-points): 25 s on 16 vCPUs (AMD EPYC).", "r²SCAN+SOC single point with band energies (9 atoms, 25 k-points, with a search for the band edges over many further k-points): 10 s on 16 vCPUs (AMD EPYC).", "r²SCAN+SOC single point with independent-particle optics (9 atoms, 50 k-points, 1,350-point k-mesh for the optics, 264 bands): 5.5 min on 16 vCPUs (AMD EPYC).", "r²SCAN single point with independent-particle optics (9 atoms, 50 k-points, 1,350-point k-mesh for the optics, 132 bands): 63 s on 16 vCPUs (AMD EPYC).", "r²SCAN single point with independent-particle optics (9 atoms, 4×4×4 k-mesh, 132 bands, k·p interpolation between the k-points): 67 s on 4 vCPUs (Intel Xeon).", "Together these used 2.2 vCPU-hours."]}}